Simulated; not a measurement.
{"formula": "Co5Ga3", "space_group": "Cmmm", "property": "magnetic moments under pressure", "method": {"name": "r²SCAN, from cells of slightly less and more volume with the shape and atoms relaxed, at 0 K", "program": "dft", "known_error": "In our tests of r²SCAN on three strongly magnetic metals, the net moment's fall with pressure was within 12% of the measured one in two of them, but three times too small in YFe₂, and in 29 crystals whose d ln m/d ln V was 1 or more, another meta-GGA found no magnetic order in half, and typically differed by a factor of two in the rest."}, "notes": ["The remaining notes are on the crystal's structure and ground state.", "r²SCAN puts the magnetic metals Cr, Fe and Co too low in energy beside many of their compounds, so one that has been made can seem unstable, most of all where that element is among its competing phases.", "r²SCAN can give a metal moments that are too large, or that the real one lacks, and can choose the wrong order."], "structure": {"cell": {"a": 5.695, "b": 8.074, "c": 4.028}, "sites": [["Co", "2a", 0, 0, 0], ["Co", "4e", 0.25, 0.25, 0], ["Co", "4h", 0.2449, 0, 0.5], ["Ga", "2b", 0.5, 0, 0], ["Ga", "4j", 0, 0.2472, 0.5]], "relaxed_in": "r²SCAN", "starting_structure": "a calculated one from the Alexandria database"}, "values": {"log_moment_slope_with_log_volume": 0.69, "hydrostatic_bulk_modulus_GPa": 189}, "ground_state": {"method": "r²SCAN", "program": "dft", "energy_above_hull_meV_per_atom": 4, "magnetic_order": "ferromagnetic"}, "notes_on_the_results": {"notes": ["With 2% less and more volume (steps of 0.02 in ln V), and the shape and atoms relaxed, in the same magnetic order, the pressure changes by +3.99 and −3.59 GPa, which is a bulk modulus of 189 GPa. Each 1% of volume changes a by 0.34%, b by 0.34% and c by 0.32%.", "The integral of the spin density's size, which is 0.93 μB per atom, changes by −1.28% when squeezed and by +1.47% when stretched, so d ln m/d ln V is 0.69. The net moment changes by −0.045 and +0.061 μB per formula unit."]}, "run_times": {"this_property": ["r²SCAN relaxation in a fixed cell, 6 runs (8 atoms, 864 k-points, spin-polarised): from 12 s (1 step) to 29 s (4 steps) on 16 vCPUs (AMD EPYC), summing to 2.4 min."]}}